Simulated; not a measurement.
{"formula": "EuAg2Te2", "space_group": "P-3m1", "property": "effective masses", "method": {"name": "r²SCAN+rVV10 without spin–orbit coupling or phonons, as the bare bands' conductivity masses, averaged over each edge's carriers at 300 K", "program": "The DFT code and BoltzTraP2 26.3.1", "known_error": "We have no test on magnets, whose masses depend strongly on the functional."}, "notes": ["A carrier's mass is the harmonic mean over directions.", "The distance to the next band is the least at one k-point, among the states within 0.1 eV of the edge.", "A density-of-states mass is that of one band with both spins which would hold as many carriers.", "The moments are held in their order, which a real crystal may have lost at 300 K. Another order, even of nearly the same energy, can halve or double a heavy mass.", "r²SCAN+rVV10 puts europium's filled 4f states too high, so the holes here may be theirs where a real crystal's aren't.", "The remaining notes are on the crystal's structure and ground state.", "r²SCAN can make the volume of a compound of divalent Eu 5% too small.", "r²SCAN puts europium's filled 4f states too high, so the real gap may be much wider than r²SCAN's.", "The ground state's two gaps alone don't show whether spin–orbit coupling has inverted the bands.", "With spin–orbit coupling a gap in r²SCAN+rVV10 is usually too narrow, unless the bands are inverted, so it needn't be nearer the real one than the gap without.", "r²SCAN+rVV10 can choose the wrong magnetic order, or give one to a crystal that really has none."], "caution": "Some of these results are doubtful; see the notes after them.", "structure": {"cell": {"a": 4.633, "c": 7.537}, "sites": [["Ag", "2d", "1/3", "2/3", 0.3769], ["Eu", "1a", 0, 0, 0], ["Te", "2d", "1/3", "2/3", 0.757]], "relaxed_in": "r²SCAN+rVV10", "starting_structure": "a calculated one from the Alexandria database"}, "values": {"electron_mass_mₑ": 0.11, "electron_masses_by_direction_mₑ": {"in the ab plane": 0.12, "along c": 0.089}, "electron_density_of_states_mass_mₑ": 0.058, "effective_density_of_conduction_states_at_300_K_per_cm3": 3.5e+17, "conduction_bottom_at": "Γ", "distance_to_the_next_conduction_band_of_its_spin_eV": 0.75, "distance_to_the_conduction_bottom_of_the_other_spin_eV": 0.17, "hole_mass_mₑ": 1.3, "hole_masses_by_direction_mₑ": {"in the ab plane": 1.2, "along c": 1.7}, "hole_density_of_states_mass_mₑ": 1.6, "effective_density_of_valence_states_at_300_K_per_cm3": 5.3e+19, "valence_top_at": "Γ", "distance_to_the_next_valence_band_of_its_spin_eV": 0.0, "distance_to_the_valence_top_of_the_other_spin_eV": 1.13}, "ground_state": {"method": "r²SCAN+rVV10", "program": "dft", "energy_above_hull_meV_per_atom": 15, "magnetic_order": "ferromagnetic", "kind_of_order_is_decided_in_this_method": false}, "notes_on_the_results": {"notes": ["Spin–orbit coupling, which is left out, takes much of r²SCAN+rVV10's gap, so the real masses may be far from these, and even several times lighter.", "Three bands of one spin meet at the valence top, to within 5 meV.", "The gap of these bands, 0.24 eV, is well under HSE06's, 1.38, so a light band's mass is probably too light.", "The remaining notes are on the crystal's structure and ground state.", "Learned potentials relaxed some other structures of this formula and put them higher, and DFT didn't calculate them, so one may still be lower.", "The magnetic order is undecided, since the lowest states are too close to rank with confidence.", "The gap depends on the order: in r²SCAN+rVV10 and on the same k-points, another state, with opposed spins and no net moment, has a gap that is 0.13 eV wider."]}, "run_times": {"this_property": ["r²SCAN+rVV10 single point with band energies, 6 runs (5 atoms, 384 k-points, spin-polarised): from 9 s (bands at 54 k-points) to 34 s (bands at 320 k-points) on 16 vCPUs (Intel Xeon), summing to 1.7 min.", "BoltzTraP2, band interpolation and Boltzmann transport (5 atoms, 9 bands, 595 irreducible k-points): 28 s on 4 vCPUs (AMD EPYC).", "Together these used 29 vCPU-minutes."]}}